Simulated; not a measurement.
{"formula": "CeAgSn", "space_group": "P6_3mc", "property": "plasma frequency and Fermi velocity", "method": {"name": "r²SCAN", "program": "The DFT code and BoltzTraP2 26.3.1", "known_error": "In our tests on 28 metals, its plasma frequencies missed the measured ones by 13% in the median and were mostly too high, most of all in the magnets Fe and FeSn, at 1.7 and 2.6 times the measured."}, "notes": ["BoltzTraP2 interpolated the bands from 2016 irreducible k-points. The sums over the Fermi surface are at 300 K, without spin–orbit coupling, averaged over magnetic domains. The plasma frequency is Drude's, unscreened. All electrons are taken to have one mean free path λ, which isn't calculated. Correlations that make electrons heavier are left out.", "These are the figures of the magnetic order that is given, and can change much with that order.", "Where Ce's 4f states lie at the Fermi level, their correlation can make the real velocity and plasma frequency far lower.", "The remaining notes are on the crystal's structure and ground state.", "r²SCAN leaves the 4f electron of trivalent Ce at the Fermi level, which can make an insulator a metal. A partly filled 4f shell has several states in r²SCAN, and a calculation can end in one that is up to 0.1 eV per atom above the lowest.", "r²SCAN can give a metal moments that are too large, or that the real one lacks, and can choose the wrong order."], "caution": "Some of these results are doubtful; see the notes after them.", "values": {"plasma_frequency_eV": 0.5, "rms_fermi_velocity_1e5_m_per_s": 2.58, "resistivity_times_mean_free_path_1e-16_ohm_m2": 544, "lowest_plasma_frequency_eV": 0.37, "highest_plasma_frequency_eV": 0.56, "resistivity_times_mean_free_path_along_best_axis_1e-16_ohm_m2": 467, "resistivity_times_mean_free_path_along_worst_axis_1e-16_ohm_m2": 814}, "structure": {"cell": {"a": 4.806, "c": 7.764}, "sites": [["Ce", "2a", 0, 0, 0], ["Ag", "2b", "1/3", "2/3", 0.2007], ["Sn", "2b", "1/3", "2/3", 0.7803]], "relaxed_in": "r²SCAN", "starting_structure": "a calculated one from the Materials Project"}, "ground_state": {"method": "r²SCAN", "program": "dft", "energy_above_hull_meV_per_atom": 0, "magnetic_order": "antiferromagnetic"}, "notes_on_the_results": {"notes": ["The plasma frequency is 0.56 eV in the ab plane and 0.37 along c, with a root mean square of 0.50. On their own k-mesh, these sums have 0.038 states per eV and atom at the Fermi level.", "The resistivity times λ is 467 × 10⁻¹⁶ Ω m² in the ab plane and 814 along c, with a harmonic mean of 544.", "In this method it has few carriers, whose number rests on a slight overlap of the bands, so these figures are only rough.", "The remaining notes are on the crystal's structure and ground state.", "Learned potentials relaxed some other structures of this formula and put them higher, and DFT didn't calculate them, so one may still be lower."]}, "run_times": {"this_property": ["r²SCAN single point with band energies, 11 runs (12 atoms, 350 k-points, spin-polarised): from 2.4 min (bands at 140 k-points) to 7.9 min (bands at 780 k-points) on 16 vCPUs, summing to 51 min.", "BoltzTraP2, band interpolation and Boltzmann transport, 5 runs (12 atoms, 14 bands): from 5 s (52 irreducible k-points) to 36 s (2,016 irreducible k-points) on 4 vCPUs (AMD EPYC), summing to 63 s.", "Together these used 14 vCPU-hours."]}}